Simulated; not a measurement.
{"formula": "Ba2Bi2O2Se3", "space_group": "C2/m", "property": "refractive index and optical absorption", "method": {"name": "r²SCAN with spin–orbit coupling, by independent particles, with the shift that would give HSE06's gap without the coupling, and without excitons, local fields or phonons", "program": "dft", "known_error": "In our tests it missed 15 measured gaps of compounds of Tl, Pb or Bi by 0.4 eV on average, mostly too low, and eight refractive indices were 4% too high."}, "notes": ["Each transition is smeared by 0.1 eV, which limits how well an onset is placed.", "The remaining notes are on the crystal's structure and ground state.", "Without spin–orbit coupling, the gap in r²SCAN+rVV10 of a compound of Pb, Bi or Po can be far wider than the real one, as it is in PbTe and Bi₂Te₃.", "With spin–orbit coupling a gap in r²SCAN+rVV10 is usually too narrow, so it needn't be nearer the real one than the gap without."], "caution": "Some of these results are doubtful; see the notes after them.", "structure": {"cell": {"a": 13.905, "b": 4.18, "c": 9.781, "beta": 123.6}, "sites": [["Ba", "4i", 0.0989, 0, 0.3963], ["Bi", "4i", 0.3135, 0, 0.8668], ["O", "4i", 0.3138, 0, 0.6543], ["Se", "2a", 0, 0, 0], ["Se", "4i", 0.3611, 0, 0.2709]], "relaxed_in": "r²SCAN+rVV10", "starting_structure": "a measured one from the Crystallography Open Database"}, "values": {"refractive_index_at_long_wavelengths": 3.01, "electronic_permittivity": 9.26, "refractive_index_at_589_nm": 3.77, "refractive_index_at_589_nm_by_polarisation": {"along c": 2.52, "perpendicular to the bc plane": 4.13, "along b": 4.65}, "birefringence_at_long_wavelengths": 1.059, "birefringence_at_589_nm": 2.128, "abbe_number": null, "onset_of_direct_absorption_at_1_per_μm_eV": 1.48, "onset_above_band_gap_eV": 0.04, "onset_of_direct_absorption_at_10_per_μm_eV": 2.07, "direct_absorption_at_589_nm_per_μm": 12, "efficiency_of_an_ideal_solar_cell_0.5_μm_thick_by_direct_absorption_percent": 31.1}, "ground_state": {"method": "r²SCAN+rVV10", "program": "dft", "energy_above_hull_meV_per_atom": 0, "magnetic_order": "none"}, "notes_on_the_results": {"notes": ["Every transition is moved up by 0.24 eV, which without the coupling would make the least direct gap 1.93 eV, as in HSE06. The coupling narrows r²SCAN's least direct gap by 0.50 eV, to 1.20 eV, which the shift makes 1.44 eV. It narrows r²SCAN's band gap by 0.45 eV, and the same change turns the 1.88 eV in HSE06 into 1.44 eV.", "Some polarisation reaches 1 per μm at 1.44 eV, and at 2.10 eV all of them do, a spread of 0.67 eV. The first polarisation lies along b and the last along c, 90° apart.", "Up to 8 eV, the mean ε₂, smoothed, has a peak of 17 at 2.8 eV.", "Light of 589 nm lies above the direct gap, so the index there is the real part of a complex one, which we haven't tested and which can change fast with the wavelength. The mean index rises by 0.6477 from 656 to 486 nm, for an Abbe number of 4.3, which doesn't count, since the crystal absorbs at or near those wavelengths.", "The mean indices, the absorption, its onsets and the efficiency are from n and k averaged over the three principal polarisations, whose permittivities are the eigenvalues of the complex tensor. The electronic permittivity is the mean of those eigenvalues in the static limit, and so needn't be the mean index squared. At 589 nm the three polarisations have indices of 2.52, 4.13 and 4.65, and coefficients 4πk/λ of 1.0, 12 and 23 per μm. The onsets that are given for single polarisations are for linear ones, which needn't be these. Where the polarisations differ much, a real film or powder can be far from their mean, depending on its grains' size and orientation.", "Sunlight (AM1.5G) offers 31.4 mA/cm² above the band gap of 1.44 eV, of which a film 500 nm thick on a mirror, with no reflection at its front, absorbs 29.7. With only the radiative loss of a perfect absorber with that gap, a film's efficiency would be 31.1%.", "Without the coupling, by the same functional and shift, absorption would reach 1 per μm at 2.06 eV, which is 0.18 eV above its band gap of 1.88 eV; the spread between polarisations would be 0.85 eV; at 589 nm the absorption would be 1.5 per μm and the index 3.43; a film's efficiency would be 20.2%.", "The remaining notes are on the crystal's structure and ground state.", "The crystal's relaxation began in space group P2_1/c with 18 atoms in the primitive cell, and ended within 0.03 Å of the higher symmetry of space group C2/m."]}, "run_times": {"this_property": ["r²SCAN single point, 2 runs (9 atoms): 18 s (48 k-points) and 18 s (180 k-points) on 4 vCPUs.", "r²SCAN single point with band energies, 2 runs (9 atoms, 48 k-points): 11 s (bands at 20 k-points) and 25 s (bands at 90 k-points) on 4 vCPUs (AMD EPYC).", "HSE06 single point with band energies (9 atoms, 54 k-points, bands at 5 k-points): 27 s on 16 vCPUs (AMD EPYC).", "r²SCAN+SOC single point with band energies (9 atoms, 48 k-points, with a search for the band edges over many further k-points): 17 s on 16 vCPUs (AMD EPYC).", "r²SCAN+SOC single point with independent-particle optics (9 atoms, 72 k-points, 1,944-point k-mesh for the optics, 108 empty bands): 19 min on 32 vCPUs (AMD EPYC).", "r²SCAN single point with independent-particle optics (9 atoms, 72 k-points, 1,944-point k-mesh for the optics, 54 empty bands): 87 s on 16 vCPUs (AMD EPYC).", "r²SCAN single point with independent-particle optics (9 atoms, 81 k-points, 54 empty bands): 29 min on 4 vCPUs (Intel Xeon).", "Together these used 13 vCPU-hours."]}}